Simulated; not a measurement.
{"formula": "Ca2MgNpN4", "space_group": "I4/mmm", "property": "effective masses", "method": {"name": "r²SCAN without spin–orbit coupling or phonons, as the bare bands' conductivity masses, averaged over each edge's carriers at 300 K", "program": "The DFT code and BoltzTraP2 26.3.1"}, "notes": ["A carrier's mass is the harmonic mean over directions.", "The distance to the next band is the least at one k-point, among the states within 0.1 eV of the edge.", "The masses are averaged over magnetic domains.", "The moments are held in their order, which a real crystal may have lost at 300 K. Another order, even of nearly the same energy, can halve or double a heavy mass.", "Values are capped at 50 mₑ. A heavier mass is only rough, and the interpolation's noise can make it far too light.", "In reality an actinide's 5f bands are much changed by spin–orbit coupling and by correlation, which are left out, so the figures for any edge that is made of them are only a rough guide.", "The remaining notes are on the crystal's structure and ground state.", "A partly filled 5f shell has several states in r²SCAN, and a calculation can end in one that is up to 0.1 eV per atom above the lowest, with another gap and another ranking of the magnetic orders.", "The ground state's moments on neptunium are the spins alone, without the orbital moments that spin–orbit coupling brings. The real moments on neptunium, and their order, may be quite different, or they may vanish.", "r²SCAN puts the filled 5f levels of neptunium too high and the empty ones too low, so the real gap may be much wider than r²SCAN's.", "With spin–orbit coupling a gap in r²SCAN is usually too narrow, so it needn't be nearer the real one than the gap without.", "r²SCAN can choose the wrong magnetic order, or give one to a crystal that really has none."], "caution": "Some of these results are doubtful; see the notes after them.", "structure": {"cell": {"a": 4.66, "c": 10.164}, "sites": [["Ca", "4d", 0, 0.5, 0.25], ["Mg", "2a", 0, 0, 0], ["Np", "2b", 0, 0, 0.5], ["N", "4c", 0, 0.5, 0], ["N", "4e", 0, 0, 0.3046]], "relaxed_in": "r²SCAN", "starting_structure": "a calculated one, made by putting other elements into a structure from the Materials Project or the Crystallography Open Database and relaxing it with the learned potential PET-OMat"}, "values": {"electron_mass_mₑ": 3.0, "electron_masses_by_direction_mₑ": {"in the ab plane": 2.0, "along c": "over 50"}, "electron_density_of_states_mass_mₑ": 9.2, "effective_density_of_conduction_states_at_300_K_per_cm3": 7e+20, "distance_to_the_next_conduction_band_of_its_spin_eV": 0.0, "hole_mass_mₑ": "over 50", "hole_masses_by_direction_mₑ": {"in the ab plane": "over 50", "along c": "over 50"}, "hole_density_of_states_mass_mₑ": 37, "effective_density_of_valence_states_at_300_K_per_cm3": 5.6e+21, "distance_to_the_next_valence_band_of_its_spin_eV": 0.2}, "ground_state": {"method": "r²SCAN", "program": "dft", "energy_above_hull_meV_per_atom": 46, "magnetic_order": "antiferromagnetic"}, "notes_on_the_results": {"notes": ["Electrons: 1.99 mₑ in the ab plane and 1200 along c, with a harmonic mean of 2.98. Their density-of-states mass, with all bands and valleys, is 9.20 mₑ. At the edge's own wavevector, the next band of its spin lies 0.01 eV higher. Among the states within 0.1 eV of the edge, that vertical distance falls to zero.", "Holes: 420 mₑ in the ab plane and 130 along c, with a harmonic mean of 240. Their density-of-states mass, with all bands and valleys, is 36.7 mₑ. At the edge's own wavevector, the next band of its spin lies 0.70 eV lower. Among the states within 0.1 eV of the edge, that vertical distance falls to about 0.20 eV.", "The gap of these bands, 1.51 eV, is well under HSE06's, 2.93, so their edges may be other states than the real ones, or have other shapes.", "The magnetic cell is twice as large as the crystal's primitive cell. That folds the bands, so the next band can be the same one, brought from another wavevector."], "on_the_method": {"known_error": "We have no test on magnets or on bands as narrow as its holes', whose masses depend strongly on the functional, and whose real carriers often hop as small polarons."}}, "run_times": {"this_property": ["r²SCAN single point with band energies, 6 runs (16 atoms, 216 k-points, spin-polarised): from 24 s (bands at 1 k-point) to 78 s (bands at 320 k-points) on 16 vCPUs, summing to 4.9 min.", "BoltzTraP2, band interpolation and Boltzmann transport (16 atoms, 16 bands, 531 irreducible k-points): 9 s on 4 vCPUs (AMD EPYC).", "Together these used 79 vCPU-minutes."]}}